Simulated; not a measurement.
{"formula": "Sn2P2S6", "space_group": "P2_1/c", "property": "dielectric response", "method": {"name": "r²SCAN perturbation theory, at 0 K", "program": "dft", "known_error": "In our tests against measurements, in r²SCAN, electronic permittivities of main-group and closed-shell compounds were typically 4% too high (65 crystals), and static ones from 20 to 40 were 16% off (20, mostly measured at room temperature)."}, "notes": ["The indices and the reflectance, at normal incidence, hold well below the gap and above the vibrations, and the polarisability is by Clausius and Mossotti's relation. A single permittivity is a mean over directions, and the single index and the reflectance follow from the mean electronic permittivity. The principal indices are listed lowest first, and the birefringence is their spread.", "Tensors have x along a and y in the plane of a and b, and a Born tensor is that of the atom at its site's listed position, with a row for each direction of the field. An element's sites are numbered in the structure's order.", "The listed frequencies are harmonic, at Γ and transverse, with each degenerate set given once. Stability away from Γ wasn't calculated.", "The values leave out spin–orbit coupling.", "The remaining notes are on the crystal's structure and ground state.", "A real form can lie above another if it is made at high pressure or temperature. DFT can also misrank two forms, as r²SCAN puts rutile above anatase, and hcp Co above bcc.", "The gap in r²SCAN is typically 20 to 30% too narrow, by our tests."], "caution": "The crystal's structure or ground state is in some doubt; see the notes after the results.", "structure": {"cell": {"a": 6.575, "b": 7.657, "c": 11.508, "beta": 123.83}, "sites": [["Sn", "4e", 0.2397, 0.1491, 0.2832], ["P", "4e", 0.1243, 0.605, 0.0711], ["S", "4e", 0.097, 0.2024, 0.94], ["S", "4e", 0.2986, 0.6871, 0.9792], ["S", "4e", 0.3538, 0.0008, 0.7625]], "relaxed_in": "r²SCAN", "starting_structure": "a calculated one from the Materials Project"}, "values": {"static_permittivity": 32.3, "electronic_permittivity": 7.11, "ionic_permittivity": 25.2, "refractive_index": 2.67, "principal_refractive_indices": [2.547, 2.664, 2.784], "birefringence": 0.237, "reflectance_below_the_gap": 0.207, "electronic_polarisability_Å3_per_formula_unit": 38.5, "static_permittivity_tensor": [[27.6, 0, -5.9], [0, 28.9, 0], [-5.9, 0, 40.5]], "electronic_permittivity_tensor": [[7.75, 0, 0.03], [0, 6.49, 0], [0.03, 0, 7.1]], "born_charges_e": [{"site": "Sn", "mean": 3.73, "tensor": [[4.16, -0.14, -0.12], [-0.08, 3.22, -0.75], [-0.14, -0.91, 3.8]]}, {"site": "P", "mean": 2.18, "tensor": [[2.9, -0.89, -0.33], [-0.84, 1.59, -1.15], [-0.15, -0.01, 2.05]]}, {"site": "S1", "mean": -1.86, "tensor": [[-2.55, 0.4, 0.97], [0.63, -1.69, 0.1], [0.8, -0.15, -1.33]]}, {"site": "S2", "mean": -2.11, "tensor": [[-2.82, 0.06, -0.5], [-0.1, -0.99, -0.26], [-0.55, -0.13, -2.53]]}, {"site": "S3", "mean": -1.93, "tensor": [[-1.69, 0.53, -0.02], [0.53, -2.13, -1.03], [0.04, -1.01, -1.99]]}], "infrared_active_frequencies_cm-1": [43, 44, 51, 74, 75, 91, 92, 100, 115, 130, 142, 146, 152, 173, 191, 214, 221, 264, 275, 281, 284, 439, 439, 554, 559, 576, 579], "permittivity_that_each_adds": [4.9, 9.27, 0.51, 1.64, 3.69, 0.93, 0.0, 1.33, 0.0, 0.96, 0.0, 0.1, 0.31, 0.38, 0.03, 0.17, 0.01, 0.13, 0.0, 0.16, 0.13, 0.06, 0.0, 0.24, 0.01, 0.12, 0.09], "other_optical_frequencies_cm-1": [39, 51, 53, 59, 66, 78, 82, 89, 131, 134, 143, 144, 175, 175, 199, 206, 206, 224, 246, 248, 275, 294, 377, 379, 544, 546, 556, 557, 567, 583], "highest_polar_longitudinal_frequency_cm-1": 593}, "measured": ["Measured on Sn2P2S6 (Pc): refractive index 2.8 (single crystal, at 1313 nm).", "Measured on Sn2P2S6 (ferroelectric, Pc): static permittivity 300 (single crystal, along x-axis, 298 K, eps11, at 1 kHz, brown crystal).", "Measured on Sn2P2S6 (ferroelectric, Pc): static permittivity 230 (single crystal, along x-axis, 298 K, eps11, at 1 kHz, nominally pure yellow crystal)."], "ground_state": {"method": "r²SCAN", "program": "dft", "energy_above_hull_meV_per_atom": 7, "magnetic_order": "none"}, "notes_on_the_results": {"notes": ["Of the 25.2 that the ions add to the mean permittivity, 9.27 comes from the vibration at 44 cm⁻¹ (kinetic energy 77% Sn and 19% S), 4.90 from that at 43 cm⁻¹ (74% Sn and 20% S) and 3.69 from that at 75 cm⁻¹ (47% Sn and 46% S). The polar vibrations' mean frequency, weighted by what each adds and taken over inverse squares, is 54 cm⁻¹.", "The lowest optical vibration's kinetic energy is 94% Sn, and the highest one's 65% P and 34% S.", "The structure's symmetry forbids piezoelectricity.", "The remaining notes are on the crystal's structure and ground state.", "The crystal lies 7 meV per atom above another structure of this formula, a measured one (COD 7222638) in space group Pc."]}, "run_times": {"this_property": ["r²SCAN DFPT Γ-point phonons, permittivity and Born charges with their ground state (20 atoms, 36 k-points, further k-points of its own for the field's response): 1.7 min on 16 vCPUs (AMD EPYC).", "r²SCAN DFPT Γ-point phonons with their ground state (20 atoms, 120 k-points): 5.3 min on 16 vCPUs (AMD EPYC).", "Together these used 1.9 vCPU-hours."]}}